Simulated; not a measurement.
{"formula": "Ca2IrCu3", "space_group": "R-3m", "property": "electric field gradients and quadrupole couplings", "method": {"name": "r²SCAN", "program": "dft", "known_error": "These runs use's own PAW data, which differ from the ground state's."}, "notes": ["The gradients are for atoms at rest. Vzz is the tensor's principal value of largest size. A coupling is the size of eQVzz/h, for the isotope's tabulated quadrupole moment Q (Stone, IAEA, INDC(NDS)-0833, 2021).", "Spin–orbit coupling is left out, which can move the gradients at and beside Ir. In our tests it moved some heavy elements' by next to nothing, and Bi's in Bi₂Se₃ by over half."], "caution": "Some of these results are doubtful; see the notes after them.", "structure": {"cell": {"a": 5.127, "c": 13.243}, "sites": [["Ca", "6c", 0, 0, 0.3734], ["Ir", "3a", 0, 0, 0], ["Cu", "9d", 0.5, 0, 0.5]], "relaxed_in": "r²SCAN", "starting_structure": "a calculated one from the Alexandria database"}, "values": {"sites": {"Ca": {"Vzz_1e21_V_per_m2": 1.56, "asymmetry": 0.0, "isotope": "43Ca", "quadrupole_coupling_size_MHz": 1.54, "highest_NQR_line_MHz": 0.33}, "Ir": {"Vzz_1e21_V_per_m2": -30.7, "asymmetry": 0.0, "Vzz_axis": "along c", "isotope": "191Ir", "quadrupole_coupling_size_MHz": 606, "highest_NQR_line_MHz": 303}, "Cu": {"Vzz_1e21_V_per_m2": -7.07, "asymmetry": 0.27, "isotope": "63Cu", "quadrupole_coupling_size_MHz": 37.6, "highest_NQR_line_MHz": 19.0}}}, "ground_state": {"method": "r²SCAN", "program": "dft", "energy_above_hull_meV_per_atom": 0, "magnetic_order": "none"}, "notes_on_the_results": {"notes": ["By Löwdin's projections in the DFT code, Ir's d orbitals hold 8.36 electrons, and dxy + dx²−y² − (dxz + dyz)/2 − dz² is +0.15, with z along the axis of Vzz. These counts move charge from anions to cations, so they compare only between sites with like neighbours, and to about 0.03 electron. A positive imbalance makes Vzz more positive, but uneven p orbitals, which aren't counted, often outweigh it.", "The gradient at Ir is less sure than the known error says.", "At Ca and Cu, a coarser mesh of k-points may change the gradient by up to a quarter, or by 0.04 × 10²¹ V/m² where it is small."]}, "run_times": {"this_property": ["r²SCAN single point with electric field gradients (6 atoms, 16×16×16 k-mesh): 51 s on 4 vCPUs (Intel Xeon).", "r²SCAN single point with electric field gradients on a coarser k-mesh as a check (6 atoms, 2,000 k-points): 55 s on 4 vCPUs (Intel Xeon).", "r²SCAN single point (6 atoms, 1,024 k-points): 18 s on 4 vCPUs (AMD EPYC).", "Together these used 8.3 vCPU-minutes."]}}